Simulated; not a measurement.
{"formula": "Na2B4O7", "space_group": "P-1", "property": "relaxed structure and formation energy", "method": {"name": "r²SCAN", "program": "dft", "known_error": "On oxides and halides in our tests, it missed measured formation enthalpies by 0.07 eV per atom and volumes by 1% on average. Its competing phases and elements may have used any of our builds. Put on one zero, their energies agreed within 0.13 meV per atom in nine of ten, but about one magnetic run in fifty ended in another state."}, "notes": ["A learned potential took the relaxation's first steps, and DFT finished it. No distortion of lower symmetry was looked for, except any that an order of spins or orbitals brings, so the crystal may be unstable against one.", "The hull is built from a list of measured and predicted phases of these elements, in the same method. Most of those were relaxed by a learned potential and then loosely by DFT, which in a few left the potential's cell as it was.", "A label such as Na1 counts that element's sites, in the structure's order.", "The formation energy is relative to bcc Na, α-rhombohedral B and O₂ molecules.", "The gap in r²SCAN is typically 20 to 30% too narrow, by our tests."], "structure": {"cell": {"a": 6.704, "b": 9.591, "c": 13.264, "alpha": 104.31, "beta": 91.76, "gamma": 106.2}, "sites": [["Na", "2i", 0.0397, 0.3523, 0.3849], ["Na", "2i", 0.073, 0.3222, 0.876], ["Na", "2i", 0.1728, 0.8981, 0.5289], ["Na", "2i", 0.2117, 0.908, 0.0244], ["Na", "2i", 0.3663, 0.5959, 0.1985], ["Na", "2i", 0.4317, 0.6043, 0.7022], ["B", "2i", 0.0445, 0.6193, 0.3302], ["B", "2i", 0.0794, 0.6251, 0.8293], ["B", "2i", 0.1949, 0.2508, 0.0768], ["B", "2i", 0.2008, 0.8988, 0.3024], ["B", "2i", 0.2031, 0.0982, 0.2187], ["B", "2i", 0.2624, 0.2804, 0.5974], ["B", "2i", 0.2627, 0.8994, 0.7995], ["B", "2i", 0.2678, 0.1064, 0.7223], ["B", "2i", 0.3208, 0.1691, 0.4116], ["B", "2i", 0.3699, 0.1627, 0.9144], ["B", "2i", 0.3774, 0.6798, 0.4549], ["B", "2i", 0.4198, 0.6505, 0.9263], ["O", "2i", 0.0272, 0.3179, 0.0854], ["O", "2i", 0.0624, 0.4843, 0.2572], ["O", "2i", 0.1523, 0.7472, 0.2842], ["O", "2i", 0.158, 0.1254, 0.1278], ["O", "2i", 0.1634, 0.6396, 0.4343], ["O", "2i", 0.1664, 0.3866, 0.6541], ["O", "2i", 0.1734, 0.946, 0.2129], ["O", "2i", 0.1951, 0.2322, 0.4853], ["O", "2i", 0.195, 0.1862, 0.966], ["O", "2i", 0.2089, 0.7479, 0.7814], ["O", "2i", 0.2137, 0.9522, 0.7153], ["O", "2i", 0.2197, 0.139, 0.6332], ["O", "2i", 0.2328, 0.5613, 0.8707], ["O", "2i", 0.2746, 0.0024, 0.3954], ["O", "2i", 0.2762, 0.2044, 0.3113], ["O", "2i", 0.3602, 0.2084, 0.8139], ["O", "2i", 0.3664, 0.0008, 0.8898], ["O", "2i", 0.4037, 0.361, 0.1213], ["O", "2i", 0.4286, 0.7443, 0.0242], ["O", "2i", 0.454, 0.7617, 0.5557], ["O", "2i", 0.4952, 0.3575, 0.619]], "relaxed_in": "r²SCAN", "before_relaxation": {"source": "a measured one from the Crystallography Open Database", "space_group": "P-1", "cell": {"a": 6.712, "b": 9.605, "c": 13.27, "alpha": 104.18, "beta": 91.56, "gamma": 106.5}, "sites": [["Na", "2i", 0.0392, 0.352, 0.3877], ["Na", "2i", 0.0685, 0.3242, 0.8806], ["Na", "2i", 0.1743, 0.9014, 0.5297], ["Na", "2i", 0.2104, 0.9098, 0.024], ["Na", "2i", 0.3648, 0.5939, 0.1967], ["Na", "2i", 0.4307, 0.6039, 0.701], ["B", "2i", 0.0433, 0.6197, 0.3306], ["B", "2i", 0.0783, 0.6253, 0.8293], ["B", "2i", 0.1984, 0.2521, 0.0779], ["B", "2i", 0.1999, 0.8977, 0.3016], ["B", "2i", 0.2036, 0.0979, 0.2194], ["B", "2i", 0.2631, 0.2796, 0.5975], ["B", "2i", 0.2636, 0.9003, 0.8002], ["B", "2i", 0.2696, 0.1071, 0.7235], ["B", "2i", 0.3219, 0.1669, 0.4115], ["B", "2i", 0.3727, 0.1634, 0.9147], ["B", "2i", 0.3774, 0.6809, 0.4548], ["B", "2i", 0.4157, 0.6495, 0.9263], ["O", "2i", 0.0326, 0.3202, 0.0864], ["O", "2i", 0.0612, 0.4834, 0.2586], ["O", "2i", 0.1511, 0.7463, 0.2832], ["O", "2i", 0.1588, 0.1269, 0.1293], ["O", "2i", 0.1634, 0.6416, 0.4348], ["O", "2i", 0.1672, 0.386, 0.6528], ["O", "2i", 0.1722, 0.946, 0.213], ["O", "2i", 0.1953, 0.2288, 0.4851], ["O", "2i", 0.1971, 0.186, 0.967], ["O", "2i", 0.2105, 0.7493, 0.7834], ["O", "2i", 0.2144, 0.9527, 0.7167], ["O", "2i", 0.2199, 0.1396, 0.635], ["O", "2i", 0.2293, 0.5611, 0.8713], ["O", "2i", 0.2753, 0.0004, 0.3945], ["O", "2i", 0.2782, 0.2035, 0.3116], ["O", "2i", 0.3624, 0.209, 0.8145], ["O", "2i", 0.3686, 0.0018, 0.8905], ["O", "2i", 0.4078, 0.3614, 0.1218], ["O", "2i", 0.4256, 0.7427, 0.0244], ["O", "2i", 0.4535, 0.7642, 0.5555], ["O", "2i", 0.4954, 0.3576, 0.6184]]}}, "values": {"formation_energy_eV_per_atom": -2.533, "energy_above_hull_meV_per_atom": 0, "cohesive_energy_eV_per_atom": 6.13, "band_gap_eV": 5.6, "gap_is_direct": true, "least_direct_gap_eV": 5.6, "density_g_per_cm3": 2.54, "volume_Å3_per_atom": 10.12, "magnetic_order": "none", "dimensions_of_bonding": 3, "is_polar": false, "nearest_neighbours_Å": {"B–O": 1.34, "Na–O": 2.26}, "neighbours": {"Na1": "7 O at 2.34 to 2.89 Å [2 more O at 3.31 to 3.37 Å]", "Na2": "6 O at 2.26 to 2.81 Å [2 more O at 3.14 to 3.20 Å]", "Na3": "6 O at 2.27 to 2.64 Å [2 more O at 3.19 to 3.23 Å]", "Na4 and Na6": "7 O at 2.26 to 2.83 Å [more O from 2.99 Å]", "Na5": "7 O (5 at 2.27 to 2.45 and 2 at 2.98 to 2.99 Å) [3 more O at 3.43 to 3.47 Å]", "B1, B2, B3, B6, B9 and B10": "4 O at 1.42 to 1.54 Å", "B4, B5, B7, B8, B11 and B12": "3 O at 1.34 to 1.40 Å", "O1, O9, O11, O13 and O17": "2 B at 1.36 to 1.50 Å (121 to 134° apart) and 2 Na (1 at 2.26 to 2.40 and 1 at 2.64 to 2.89 Å)", "O2, O3, O7, O8, O15, O16, O18 and O21": "2 B at 1.36 to 1.52 Å (119 to 142° apart) and 2 Na at 2.27 to 2.60 Å", "O4, O6, O12 and O14": "2 B at 1.34 to 1.50 Å (124 to 141° apart) and 1 Na at 2.26 to 2.32 Å", "O5": "2 B at 1.38 and 1.51 Å (126° apart) and 3 Na (1 at 2.47, 1 at 2.55 and 1 at 2.79 Å)", "O10": "2 B at 1.35 and 1.54 Å (138° apart) and 2 Na at 2.40 and 2.53 Å", "O19": "2 B at 1.37 and 1.48 Å (122° apart) and 2 Na at 2.42 and 2.98 Å", "O20": "2 B at 1.37 and 1.47 Å (122° apart) and 2 Na at 2.64 and 2.72 Å"}, "shortest_distances_of_other_pairs_Å": {"Na–B": 2.76, "Na–Na": 2.94}, "lowest_mixture_of_other_formulas": [{"formula": "Na3B7O12", "space_group": "P-1", "share_of_atoms": 0.846, "formation_energy_eV_per_atom": -2.548, "structure_is_from": "the Materials Project"}, {"formula": "NaBO2", "space_group": "R-3c", "share_of_atoms": 0.154, "formation_energy_eV_per_atom": -2.435, "structure_is_from": "the Materials Project"}], "energy_above_that_mixture_meV_per_atom": -2}, "measured": ["Measured at 298 K: a = 6.712 Å, b = 9.605 Å, c = 13.270 Å, α = 104.18°, β = 91.56° and γ = 106.50° (Nishiyasu and Kyono, Journal of Mineralogical and Petrological Sciences, 2023; COD 1570776). The relaxed volume is 0.2% smaller. In the measured cell, the relaxed fractional coordinates put every atom within 0.07 Å of its measured place.", "Measured on Na2B4O7 (amorphous): density 2.4 g/cm³.", "Measured on Na2B4O7 (amorphous): density 2.4 g/cm³ (described as glassy solid).", "Measured on Na2B4O7 (phase not stated): formation enthalpy -777.7 kcal/mol (298 K).", "Measured on Na2B4O7 (triclinic, P-1): formation enthalpy -3291 kJ/mol, or -2.624 eV/atom (298 K).", "Measured on Na2B4O7 (triclinic, P-1): formation enthalpy -2.624 eV/atom (298 K).", "Measured: volume 10.14 Å³/atom (298 K, diffraction)."], "notes_on_the_results": {"notes": ["Through its 6 to 7 O, each Na shares a face with 0 to 1 Na, edges with 0 to 1 Na and 2 to 4 B, and corners with 2 to 6 Na and 6 to 8 B. Through its 3 to 4 O, each B shares edges with 1 to 3 Na, and corners with 2 to 5 Na and 3 to 4 B (B–O–B 119 to 142°).", "Another structure of this formula, a measured one (COD 1570775) in space group P-1 too but with its atoms arranged differently, lies 7 meV per atom above the crystal.", "The relaxed crystal is itself among the listed phases, one from the Materials Project, and the Materials Project or the COD lists a sample in its space group.", "No moments survive from a start with parallel spins.", "The band gap is direct, at Γ."]}, "run_times": {"relaxation_and_ground_state": ["The learned potential PET-MAD, first guess at the structure, which DFT may not use (78 atoms): 29 s on 4 vCPUs (Intel Xeon).", "r²SCAN single point, 2 runs (78 atoms): 23 s (18 k-points, spin-polarised) and 57 s (64 k-points) on 16 vCPUs.", "r²SCAN relaxation (78 atoms, 18 k-points, 6 steps): 25 s on 16 vCPUs (Intel Xeon).", "r²SCAN single point with band energies, 2 runs (78 atoms, 18 k-points): 15 s (bands at 7 k-points) and 36 s (bands at 68 k-points) on 16 vCPUs (AMD EPYC).", "Together these used 44 vCPU-minutes."]}}